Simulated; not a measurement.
{"formula": "AlF3", "space_group": "R-3c", "property": "vacancy", "of": {"defect": "F vacancy", "charge": 0}, "method": {"name": "r²SCAN supercell, relaxed in a fixed cell", "program": "dft", "known_error": "In 25 pure metals the vacancy's energy was 0.3 eV from the measured one on average and up to 1.1 eV off, and five vacancies other than O's in compounds with a gap were 0.2 to 1.1 eV too low; no alloy or metallic compound was checked, and of magnetic compounds only two oxides, whose O vacancies were 0.3 and 0.9 eV too high."}, "notes": ["It is in a supercell of 96 atoms that repeats every 10.1 Å.", "In the compound the chemical potential of F is at most its element's, and wherever it is lower, the vacancy costs less by as much.", "Only the neutral defect was calculated, though in a crystal with a gap a charged one may cost less.", "The remaining notes are on the crystal's structure and ground state.", "The gap of a halide in r²SCAN is typically 25 to 35% too narrow, by our tests."], "values": {"formation_energy_with_its_atom_put_in_its_element_eV": 7.28, "the_same_with_no_atom_moved_eV": 7.32, "element_as": "F₂ molecules", "change_of_net_moment_muB": 1.0}, "structure": {"cell": {"a": 4.883, "c": 12.482}, "sites": [["Al", "6b", 0, 0, 0], ["F", "18e", 0.4134, 0, 0.25]], "relaxed_in": "r²SCAN", "starting_structure": "a measured one from the Crystallography Open Database"}, "ground_state": {"method": "r²SCAN", "program": "dft", "energy_above_hull_meV_per_atom": 0, "magnetic_order": "none"}, "notes_on_the_results": {"notes": ["Relaxing moves the nearest atoms: 2 Al by 0.07 Å inwards on average.", "The crystal's gap in r²SCAN is 9.08 eV, and the vacancy leaves 1.0 electrons in it, about 5.4 eV above the valence band, and 1.0 empty states in it, about 7.8 eV above the valence band.", "A learned potential (PET-OMat) gave DFT its first guess, and found no other low minimum by pushing the atoms around this vacancy."]}, "run_times": {"this_property": ["The learned potential PET-OMat, relaxations of a supercell with a vacancy (95 atoms, 1 defect position): 68 s on 16 vCPUs (AMD EPYC).", "r²SCAN relaxation in a fixed cell, 3 runs (8 k-points): from 72 s (96 atoms, 4 steps) to 4.7 min (95 atoms, spin-polarised, 4 steps) on 16 vCPUs (AMD EPYC), summing to 8.5 min.", "r²SCAN single point, 4 runs (95 atoms, spin-polarised): from 51 s (8 k-points) to 2.4 min (3×3×3 k-mesh) on 16 vCPUs, summing to 6.3 min.", "r²SCAN single point, 2 runs (8 atoms): 3 s (96 k-points) and 4 s (324 k-points) on 4 vCPUs (AMD EPYC).", "Together these used 4.3 vCPU-hours.", "Its runs, timed or not, include those on the perfect crystal, but not any shared ones behind its element's energy."]}}